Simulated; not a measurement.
{"formula": "CoPt5", "space_group": "C2/m", "property": "magnetic moments under pressure", "method": {"name": "r²SCAN, from cells of slightly less and more volume with the shape and atoms relaxed, at 0 K", "program": "dft", "known_error": "In our tests of r²SCAN on three strongly magnetic metals, the net moment's fall with pressure was within 12% of the measured one in two of them, but three times too small in YFe₂, and in 29 crystals whose d ln m/d ln V was 1 or more, another meta-GGA found no magnetic order in half, and typically differed by a factor of two in the rest."}, "notes": ["The values leave out spin–orbit coupling.", "The remaining notes are on the crystal's structure and ground state.", "r²SCAN puts the magnetic metals Cr, Fe and Co too low in energy beside many of their compounds, so one that has been made can seem unstable, most of all where that element is among its competing phases.", "r²SCAN can give a metal moments that are too large, or that the real one lacks, and can choose the wrong order."], "caution": "Some of these results are doubtful; see the notes after them.", "values": {"log_moment_slope_with_log_volume": null, "hydrostatic_bulk_modulus_GPa": 243}, "structure": {"cell": {"a": 9.129, "b": 2.741, "c": 7.83, "beta": 115.32}, "sites": [["Co", "2a", 0, 0, 0], ["Pt", "2c", 0, 0, 0.5], ["Pt", "4i", 0.3371, 0, 0.6785], ["Pt", "4i", 0.3365, 0, 0.1605]], "relaxed_in": "r²SCAN", "starting_structure": "a calculated one from the Alexandria database"}, "ground_state": {"method": "r²SCAN", "program": "dft", "energy_above_hull_meV_per_atom": 31, "magnetic_order": "ferromagnetic"}, "notes_on_the_results": {"notes": ["With 2% less and more volume (steps of 0.02 in ln V), and the shape and atoms relaxed, in the same magnetic order, the pressure changes by +5.21 and −4.52 GPa, which is a bulk modulus of 243 GPa. Each 1% of volume changes a by 0.34%, b by 0.29% and c by 0.40%, and the angles too.", "The integral of the spin density's size, which is 0.71 μB per atom, changes by +0.30% when squeezed and by −1.48% when stretched. Those make no single slope, as where the spin state changes. The squeezed side alone gives a d ln m/d ln V of −0.15 and the stretched side −0.74, and neither counts as a result.", "Its elastic constants didn't settle whether the structure is mechanically stable, and these results are for it with its symmetry kept."]}, "run_times": {"this_property": ["r²SCAN relaxation in a fixed cell, 9 runs (6 atoms, 972 k-points, spin-polarised): from 27 s to 46 s (both of those: 3 steps) on 16 vCPUs (AMD EPYC), summing to 5.7 min."]}}